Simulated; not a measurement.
{"formula": "K2CdUTe4", "space_group": "P2/m", "property": "relaxed structure and formation energy", "method": {"name": "r²SCAN+rVV10", "program": "dft", "known_error": "On compounds of Pa to Cm in our tests, with or without rVV10, it missed over 50 measured formation enthalpies by 0.07 to 0.08 eV per atom and 147 volumes by 2.2% on average. Its competing phases and elements may have used any of our builds. Put on one zero, their energies agreed within 0.13 meV per atom in nine of ten, but about one magnetic run in fifty ended in another state."}, "notes": ["A learned potential took the relaxation's first steps, and DFT finished it. No distortion of lower symmetry was looked for, except any that an order of spins or orbitals brings, so the crystal may be unstable against one.", "The values with spin–orbit coupling rest on a further run, with no atom moved and the spins started along c. All the others leave it out. With Pa to Cm we haven't tested the coupling's effect on the formation energy against measurement, and it can differ much between functionals and between programs.", "The hull is built from a list of measured and predicted phases of these elements, in the same method. Most of those were relaxed by a learned potential and then loosely by DFT, which in a few left the potential's cell as it was.", "In our tests the cohesive energies of Th to Cm missed by up to 1 eV per atom.", "The states at the Fermi level are averaged over about 0.1 eV.", "A label such as K1 counts that element's sites, in the structure's order.", "The formation energy is relative to bcc K, hcp Cd, α-U and trigonal Te.", "Our list of phases has no other structure of this formula, so none was compared.", "A partly filled 5f shell has several states in r²SCAN, and a calculation can end in one that is up to 0.1 eV per atom above the lowest, with another gap and another ranking of the magnetic orders. In our tests, r²SCAN's volumes for metals with moments on uranium ran from 4% too small to 7% too large.", "The moments on uranium are the spins alone, without the orbital moment, which opposes the spin and is usually as large or larger. The real moments on uranium, and their order, may be quite different, and in many such metals they vanish.", "Uranium has no stable isotope, so this crystal is radioactive.", "r²SCAN+rVV10 can give a metal moments that are too large, or that the real one lacks, and can choose the wrong order."], "caution": "Some of these results are doubtful; see the notes after them.", "values": {"formation_energy_eV_per_atom": -1.004, "energy_above_hull_meV_per_atom": 46, "cohesive_energy_eV_per_atom": 3.4, "band_gap_eV": 0.0, "states_at_fermi_level_per_eV_per_atom": 0.29, "unenhanced_sommerfeld_coefficient_mJ_per_K2_per_mol_of_atoms": 0.67, "density_g_per_cm3": 5.59, "volume_Å3_per_atom": 34.85, "magnetic_order": "ferromagnetic", "kind_of_order_is_decided_in_this_method": false, "net_moment_μB_per_formula_unit": 2.0, "formation_energy_with_spin_orbit_eV_per_atom": -1.002, "band_gap_with_spin_orbit_eV": 0.0, "states_at_fermi_level_with_spin_orbit_per_eV_per_atom": 0.31, "dimensions_of_bonding": 3, "is_polar": false, "nearest_neighbours_Å": {"Cd–Te": 3.02, "U–Te": 3.07, "K–Te": 3.42}, "neighbours": {"K1": "6 Te (4 at 3.45 and 2 at 3.57 Å) [KTe₆ octahedron, angles 80 to 100°]", "K2": "6 Te (2 at 3.42 and 4 at 3.53 Å) [KTe₆ octahedron, angles 78 to 102°]", "Cd": "6 Te (4 at 3.02 and 2 at 3.22 Å) [CdTe₆ octahedron, angles 85 to 95°]", "U": "6 Te (4 at 3.07 and 2 at 3.09 Å) [UTe₆ octahedron, angles 87 to 93°]", "Te1": "2 Cd at 3.02 Å, 1 U at 3.09 Å and 3 K (2 at 3.53 and 1 at 3.57 Å)", "Te2": "2 U at 3.07 Å, 1 Cd at 3.22 Å and 3 K (1 at 3.42 and 2 at 3.45 Å)"}, "lowest_mixture_of_other_formulas": [{"formula": "K2UTe3", "space_group": "C2/m", "share_of_atoms": 0.75, "formation_energy_eV_per_atom": -1.228, "structure_is_from": "the Materials Project"}, {"formula": "CdTe", "space_group": "F-43m", "share_of_atoms": 0.25, "formation_energy_eV_per_atom": -0.517, "structure_is_from": "the Materials Project"}], "energy_above_that_mixture_meV_per_atom": 46}, "structure": {"cell": {"a": 7.726, "b": 4.457, "c": 8.552, "beta": 108.78}, "sites": [["K", "1a", 0, 0, 0], ["K", "1e", 0.5, 0.5, 0], ["Cd", "1f", 0, 0.5, 0.5], ["U", "1g", 0.5, 0, 0.5], ["Te", "2m", 0.2311, 0, 0.6998], ["Te", "2n", 0.271, 0.5, 0.2826]], "relaxed_in": "r²SCAN+rVV10", "before_relaxation": {"source": "a calculated one from the Alexandria database", "space_group": "P2/m", "cell": {"a": 7.927, "b": 4.478, "c": 8.645, "beta": 109.06}, "sites": [["K", "1a", 0, 0, 0], ["K", "1e", 0.5, 0.5, 0], ["Cd", "1f", 0, 0.5, 0.5], ["U", "1g", 0.5, 0, 0.5], ["Te", "2m", 0.2321, 0, 0.6928], ["Te", "2n", 0.2782, 0.5, 0.2841]]}}, "notes_on_the_results": {"notes": ["Through its 6 Te, Cd shares edges with 2 Cd and 4 U. Through its 6 Te, U shares edges with 4 Cd and 2 U. That count leaves out K.", "The magnetic order is undecided, since the lowest states are too close to rank with confidence.", "It has no gap, as the valence and conduction bands overlap, by at least 0.66 eV. DFT can miss strong correlation in the 5f bands of uranium, so the real states at the Fermi level may be quite different.", "With spin–orbit coupling it has no gap, as the valence and conduction bands, of both spins together, overlap by at least 0.62 eV. Without it there is none, as they overlap by at least 0.66 eV. The two overlaps come from different k-points, so a change in them needn't all be the coupling's."]}, "run_times": {"relaxation_and_ground_state": ["The learned potential PET-OMat, first guess at the structure, which DFT may not use (8 atoms): 10 s on 4 vCPUs (AMD EPYC).", "r²SCAN+rVV10 single point, 2 runs (8 atoms): 18 s (120 k-points, light settings) and 29 s (32 k-points, spin-polarised) on 4 vCPUs (Intel Xeon).", "r²SCAN+rVV10 single point, 16 runs (spin-polarised): from 7 s (8 atoms, 120 k-points, light settings) to 72 s (16 atoms, 168 k-points) on 16 vCPUs, summing to 5.9 min.", "r²SCAN+rVV10 relaxation, 3 runs (spin-polarised): from 2.0 min (16 atoms, 36 k-points, 4 steps) to 6.5 min (8 atoms, 140 k-points, 11 steps) on 16 vCPUs (Intel Xeon), summing to 11 min.", "r²SCAN+rVV10 single point with band energies, 4 runs (8 atoms, 336 k-points, spin-polarised): from 14 s (bands at 21 k-points) to 48 s (bands at 251 k-points) on 16 vCPUs, summing to 2.1 min.", "r²SCAN+rVV10 single point with density of states (8 atoms, 72 k-points, 576-point k-mesh for the density of states, spin-polarised): 14 s on 16 vCPUs (AMD EPYC).", "r²SCAN+rVV10+SOC single point with density of states (8 atoms, 72 k-points, 576-point k-mesh for the density of states): 3.4 min on 16 vCPUs (Intel Xeon).", "r²SCAN+rVV10+SOC single point with band energies (8 atoms, 72 k-points, bands at 19 k-points): 53 s on 16 vCPUs (Intel Xeon).", "Together these used 6.3 vCPU-hours."]}}